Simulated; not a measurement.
{"formula": "Bi4Ti3O12", "space_group": "C2/m", "property": "relaxed structure and formation energy", "method": {"name": "r²SCAN", "program": "dft", "known_error": "On oxides and halides in our tests, it missed measured formation enthalpies by 0.07 eV per atom and volumes by 1% on average. Its competing phases and elements may have used any of our builds. Put on one zero, their energies agreed within 0.13 meV per atom in nine of ten, but about one magnetic run in fifty ended in another state."}, "notes": ["A learned potential took the relaxation's first steps, and DFT finished it. No distortion of lower symmetry was looked for, except any that an order of spins or orbitals brings, so the crystal may be unstable against one.", "The values with spin–orbit coupling rest on a further run, with no atom moved. All the others leave it out. In our tests on four compounds of Pb, formation energies lay 0.12 eV per atom below measured enthalpies on average without the coupling, and 0.03 below with it.", "The hull is built from a list of measured and predicted phases of these elements, in the same method. Most of those were relaxed by a learned potential and then loosely by DFT, which in a few left the potential's cell as it was.", "In our tests the cohesive energies of 22 transition metals missed by 0.4 eV per atom on average, and a compound carries its elements' errors in proportion.", "Without spin–orbit coupling, which lowers free atoms of Tl, Pb, Bi and Po, the cohesive energy is too high.", "A label such as Bi1 counts that element's sites, in the structure's order.", "The formation energy is relative to rhombohedral Bi, ω-Ti (lower in r²SCAN than its usual form) and O₂ molecules.", "With spin–orbit coupling a gap in r²SCAN is usually too narrow, so it needn't be nearer the real one than the gap without."], "values": {"formation_energy_eV_per_atom": -2.26, "energy_above_hull_meV_per_atom": 30, "cohesive_energy_eV_per_atom": 5.27, "band_gap_eV": 2.23, "gap_is_direct": false, "least_direct_gap_eV": 2.95, "density_g_per_cm3": 7.91, "volume_Å3_per_atom": 12.94, "magnetic_order": "none", "formation_energy_with_spin_orbit_eV_per_atom": -2.16, "band_gap_with_spin_orbit_eV": 1.91, "least_direct_gap_with_spin_orbit_eV": 2.63, "dimensions_of_bonding": 3, "is_polar": false, "nearest_neighbours_Å": {"Ti–O": 1.77, "Bi–O": 2.19}, "neighbours": {"Bi1": "7 O (5 at 2.22 to 2.49 and 2 at 2.92 Å) [1 more O at 3.35 Å]", "Bi2": "9 O (3 at 2.19 to 2.28 and 6 at 2.75 to 2.86 Å) [distorted BiO₃ trigonal pyramid; 2 more O at 3.17 Å]", "Ti1": "6 O (4 at 1.92 and 2 at 1.98 Å) [TiO₆ octahedron]", "Ti2": "6 O (5 at 1.77 to 2.04 and 1 at 2.30 Å) [TiO₆ octahedron, uneven bonds, angles 75 to 103°]", "O1": "2 Ti at 1.92 Å (180° apart) and 2 Bi at 2.75 Å", "O2": "4 Bi (2 at 2.22 and 2 at 2.40 Å)", "O3": "2 Ti at 1.98 and 2.30 Å and 3 Bi (1 at 2.19 and 2 at 2.77 Å)", "O4": "1 Ti at 1.77 Å and 3 Bi (1 at 2.49 and 2 at 2.92 Å)", "O5": "2 Ti at 1.90 and 2.04 Å (156° apart) and 2 Bi at 2.28 and 2.86 Å"}, "shortest_distances_of_other_pairs_Å": {"Bi–Ti": 3.16, "Bi–Bi": 3.53, "Ti–Ti": 3.85}, "lowest_mixture_of_other_formulas": [{"formula": "Bi2Ti4O11", "space_group": "C2/c", "share_of_atoms": 0.622, "formation_energy_eV_per_atom": -2.752, "structure_is_from": "the Materials Project"}, {"formula": "Bi12TiO20", "space_group": "I23", "share_of_atoms": 0.378, "formation_energy_eV_per_atom": -1.485, "structure_is_from": "the Materials Project"}], "energy_above_that_mixture_meV_per_atom": 14}, "measured": ["Measured on Bi4Ti3O12 (phase not stated): band gap 3.1 eV.", "Measured on Bi4Ti3O12 (phase not stated): band gap 2.9 eV.", "Measured on Bi4Ti3O12 (phase not stated): density 8.04 g/cm³.", "Measured on Bi4Ti3O12 (phase not stated): density 7.85 g/cm³ (298 K, orthorhombic crystals).", "Measured on Bi4Ti3O12 (orthorhombic, Aea2): density 7.85 g/cm³.", "Measured on Ti3Bi4O12 (Fmmm): volume 12.97 Å³/atom (diffraction)."], "structure": {"cell": {"a": 5.486, "b": 5.403, "c": 16.711, "beta": 96.93}, "sites": [["Bi", "4i", 0.2517, 0, 0.5765], ["Bi", "4i", 0.3687, 0, 0.8666], ["Ti", "2a", 0, 0, 0], ["Ti", "4i", 0.116, 0, 0.257], ["O", "4e", 0.25, 0.25, 0], ["O", "4h", 0, 0.25, 0.5], ["O", "4i", 0.0231, 0, 0.1193], ["O", "4i", 0.1422, 0, 0.3635], ["O", "8j", 0.1713, 0.2401, 0.7665]], "relaxed_in": "r²SCAN", "before_relaxation": {"source": "a calculated one from the Alexandria database", "space_group": "C2/m", "cell": {"a": 5.547, "b": 5.445, "c": 16.967, "beta": 96.23}, "sites": [["Bi", "4i", 0.2472, 0, 0.5765], ["Bi", "4i", 0.3743, 0, 0.868], ["Ti", "2a", 0, 0, 0], ["Ti", "4i", 0.1088, 0, 0.2544], ["O", "4e", 0.25, 0.25, 0], ["O", "4h", 0, 0.2509, 0.5], ["O", "4i", 0.0206, 0, 0.1182], ["O", "4i", 0.1305, 0, 0.3605], ["O", "8j", 0.1781, 0.2408, 0.7687]]}}, "notes_on_the_results": {"notes": ["Through its 7 O, Bi1 shares edges with 8 Bi, and corners with 2 Bi and 3 Ti. Through its 9 O, Bi2 shares faces with 4 Ti, edges with 4 Bi and 3 Ti, and corners with 4 Bi. Through its 6 O, Ti1 shares faces with 2 Bi, edges with 4 Bi, and corners with 6 Ti (Ti–O–Ti 171 to 180°). Through its 6 O, Ti2 shares faces with 3 Bi, an edge with 1 Bi, and corners with 3 Bi and 5 Ti (Ti–O–Ti 156 to 171°).", "The crystal lies 30 meV per atom above another structure of this formula, one from the Materials Project in space group Pc. That structure has a formation energy of −2.290 eV per atom and 12.9 Å³ per atom, and is listed with 38 atoms in its primitive cell. On its own mesh of k-points, that structure's gap is 2.8 eV in r²SCAN. The Materials Project or the COD lists a sample in that space group.", "No moments survive from a start with parallel spins.", "The band gap is indirect, from the zone-boundary point k = (1, 0, 0) to Γ. The least direct gap lies at Γ. Here k is in the reciprocal axes of the conventional cell.", "Without spin–orbit coupling, a wide gap in r²SCAN of an oxide of Bi is typically within about 10% of the measured edge of absorption."]}, "run_times": {"relaxation_and_ground_state": ["The learned potential PET-MAD, first guess at the structure, which DFT may not use (19 atoms): 12 s on 4 vCPUs (AMD EPYC).", "r²SCAN single point, 2 runs (19 atoms): 9 s (24 k-points) and 17 s (36 k-points, spin-polarised) on 4 vCPUs (AMD EPYC).", "r²SCAN single point (19 atoms, 192 k-points): 11 s on 16 vCPUs (AMD EPYC).", "r²SCAN relaxation (19 atoms, 36 k-points, 7 steps): 9 s on 16 vCPUs (AMD EPYC).", "r²SCAN single point with band energies (19 atoms, 48 k-points, bands at 78 k-points): 9 s on 16 vCPUs (AMD EPYC).", "r²SCAN single point with band energies (19 atoms, 48 k-points, bands at 26 k-points): 16 s on 4 vCPUs (AMD EPYC).", "r²SCAN+SOC single point with band energies, 2 runs (19 atoms, 24 k-points): 13 s (bands at 12 k-points) and 19 s (with a search for the band edges over many further k-points) on 16 vCPUs (AMD EPYC).", "Together these used 20 vCPU-minutes."]}}